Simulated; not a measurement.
{"formula": "Bi3O3S", "space_group": "R-3", "property": "phonon spectrum", "method": {"name": "harmonic phonons by finite displacements in r²SCAN", "program": "Our DFT code for the forces and phonopy 4.13 for the interpolation, with our own scripts for the force constants and sums", "known_error": "In our tests of r²SCAN, 11 of 136 crystals with a measured structure had an imaginary mode, and in 7 crystals whose lowest mode was at 20i to 73i cm⁻¹, VASP's lay within 9 cm⁻¹ of it."}, "notes": ["The force constants are from frozen waves at 4 distinct wavevectors, on a superlattice that is at least 13 Å across.", "The electrons are smeared by 0.15 eV, which weakens any anomaly that comes from the Fermi surface.", "The zone's boundary is listed only where a wave doubles the cell.", "In a metal an imaginary mode can depend on the functional: in our test on a compound without moments, one of about 70i cm⁻¹ in r²SCAN was a real 75 in PBEsol.", "The k-points can move a metal's low modes far: in our tests a denser mesh raised one by half in one metal, and made a large imaginary one real in another.", "The dispersion's lines are in the reciprocal axes of the conventional cell, and run from Γ up to the wave that doubles the primitive cell. A point with * is interpolated, which is least sure for the lowest branches, and can make a real mode imaginary.", "A negative frequency is an imaginary one.", "Wavevectors q are in the reciprocal axes of the conventional cell.", "The vibrations are calculated without spin–orbit coupling, which can shift them with such heavy atoms."], "caution": "Some of these results are doubtful; see the notes after them.", "values": {"has_imaginary_modes": true, "most_imaginary_frequency_cm-1": -42, "most_imaginary_at": "Γ", "highest_frequency_cm-1": 498, "optical_frequencies_at_gamma_cm-1": [-42, 51, 51, 53, 53, 72, 72, 76, 79, 95, 100, 100, 124, 124, 135, 146, 146, 156, 162, 162, 191, 194, 196, 196, 214, 214, 226, 309, 341, 341, 374, 374, 397, 410, 425, 425, 457, 489, 489], "frequencies_at_zone_boundary_cm-1": {"q = (0, 1/2, 1)": [-38, 30, 40, 43, 46, 54, 56, 56, 61, 66, 66, 83, 96, 110, 111, 124, 125, 137, 143, 147, 151, 168, 177, 182, 190, 199, 202, 207, 246, 252, 311, 319, 362, 371, 401, 403, 404, 417, 431, 458, 466, 472], "q = (1/2, 0, 1/2)": [-26, 25, 38, 41, 46, 47, 51, 56, 57, 72, 76, 78, 79, 109, 120, 125, 132, 133, 134, 151, 159, 168, 180, 182, 192, 198, 208, 214, 239, 245, 295, 335, 360, 361, 387, 402, 406, 413, 424, 454, 466, 485], "q = (0, 0, 3/2)": [34, 34, 43, 43, 48, 48, 54, 54, 57, 66, 66, 89, 96, 100, 100, 119, 119, 151, 153, 153, 153, 153, 184, 194, 204, 204, 210, 214, 214, 223, 345, 347, 347, 371, 371, 417, 422, 431, 431, 443, 479, 479]}, "dispersion_cm-1": {"(ζ, 0, 0)": {"ζ = 0": [-42, 0, 0, 0, 51, 51, 53, 53, 72, 72, 76, 79, 95, 100, 100, 124, 124, 135, 146, 146, 156, 162, 162, 191, 194, 196, 196, 214, 214, 226, 309, 341, 341, 374, 374, 397, 410, 425, 425, 457, 489, 489], "ζ = 3/4*": [21, 32, 34, 40, 47, 51, 52, 58, 63, 65, 68, 80, 95, 101, 113, 124, 125, 136, 145, 146, 158, 166, 178, 185, 192, 204, 208, 214, 228, 239, 310, 337, 354, 376, 379, 409, 410, 420, 428, 458, 467, 485], "ζ = 3/2": [-38, 30, 40, 43, 46, 54, 56, 56, 61, 66, 66, 83, 96, 110, 111, 124, 125, 137, 143, 147, 151, 168, 177, 182, 190, 199, 202, 207, 246, 252, 311, 319, 362, 371, 401, 403, 404, 417, 431, 458, 466, 472]}, "(ζ, ζ, 0)": {"ζ = 0": [-42, 0, 0, 0, 51, 51, 53, 53, 72, 72, 76, 79, 95, 100, 100, 124, 124, 135, 146, 146, 156, 162, 162, 191, 194, 196, 196, 214, 214, 226, 309, 341, 341, 374, 374, 397, 410, 425, 425, 457, 489, 489], "ζ = 1/3*": [12, 27, 39, 43, 46, 50, 53, 55, 56, 65, 71, 73, 98, 106, 112, 125, 130, 139, 144, 151, 152, 168, 175, 183, 189, 192, 197, 231, 238, 248, 323, 336, 347, 367, 388, 389, 405, 415, 427, 450, 454, 497], "ζ = 1/2": [-38, 30, 40, 43, 46, 54, 56, 56, 61, 66, 66, 83, 96, 110, 111, 124, 125, 137, 143, 147, 151, 168, 177, 182, 190, 199, 202, 207, 246, 252, 311, 319, 362, 371, 401, 403, 404, 417, 431, 458, 466, 472]}, "(0, 0, ζ)": {"ζ = 0": [-42, 0, 0, 0, 51, 51, 53, 53, 72, 72, 76, 79, 95, 100, 100, 124, 124, 135, 146, 146, 156, 162, 162, 191, 194, 196, 196, 214, 214, 226, 309, 341, 341, 374, 374, 397, 410, 425, 425, 457, 489, 489], "ζ = 3/4*": [18, 22, 22, 34, 48, 48, 55, 55, 69, 70, 70, 87, 90, 100, 100, 121, 121, 147, 147, 152, 161, 161, 164, 193, 199, 199, 202, 215, 215, 227, 322, 343, 343, 372, 372, 407, 416, 428, 428, 452, 485, 485], "ζ = 3/2": [34, 34, 43, 43, 48, 48, 54, 54, 57, 66, 66, 89, 96, 100, 100, 119, 119, 151, 153, 153, 153, 153, 184, 194, 204, 204, 210, 214, 214, 223, 345, 347, 347, 371, 371, 417, 422, 431, 431, 443, 479, 479]}}, "density_of_states": {"bin_width_cm-1": 25, "percent_of_modes": [1, 10, 13, 5, 7, 9, 7, 8, 5, 5, 0, 0, 2, 3, 4, 3, 7, 3, 3, 3], "percent_imaginary": 1.5}, "mean_frequency_cm-1": null, "zero_point_energy_meV_per_atom": null, "vibrational_entropy_J_per_K_mol_atoms": null, "isochoric_heat_capacity_J_per_K_mol_atoms": null}, "structure": {"cell": {"a": 6.926, "c": 20.397}, "sites": [["Bi", "18f", -0.0012, 0.3596, 0.0745], ["O", "18f", 0.0236, 0.7447, 0.7014], ["S", "6c", 0, 0, 0.1683]], "relaxed_in": "r²SCAN", "starting_structure": "a calculated one from the Alexandria database"}, "ground_state": {"method": "r²SCAN", "program": "our DFT code", "energy_above_hull_meV_per_atom": 124, "magnetic_order": "none"}, "notes_on_the_results": {"notes": ["The imaginary modes weren't calculated again with more k-points, although too few can make one where the bands are steep.", "There are imaginary modes at 3 of the 4 wavevectors that were calculated. The lowest calculated mode is 42i cm⁻¹ at Γ. It has 87% of its kinetic energy on Bi and 13% on O, and moves the atoms mostly perpendicular to c. O moves furthest. So the crystal, as calculated, would distort at 0 K, unless zero-point motion prevents it. Heat can make such a structure stable, which harmonic phonons can't show.", "The sums over the modes don't count as values, since they need every mode to be real. With every imaginary mode, which is 1.5% of all, taken as a real one of the same size, the sums over the zone give a mean frequency of 199 cm⁻¹, a zero-point energy of 37.1 meV per atom, and at 298 K an entropy of 35.3 and a heat capacity of 22.5 J/(K·mol of atoms). The lowest gap in the spectrum runs from 252 to 294 cm⁻¹.", "It's calculated as a metal, without LO–TO splitting, so if the real crystal has a gap, the top of each band of modes may be too low."]}, "run_times": {"this_property": ["Our DFT code, r²SCAN single point (14 atoms, 200 k-points): 27 s on 4 vCPUs (AMD EPYC).", "Our DFT code, r²SCAN single point, 63 runs: from 17 s (14 atoms, 200 k-points) to 61 s (28 atoms, 100 k-points) on 16 vCPUs (AMD EPYC), summing to 45 min.", "phonopy, phonon spectrum and thermal properties from given force constants (14 atoms): 2 s on 4 vCPUs (Intel Xeon).", "phonopy, phonon density of states from given force constants (14 atoms): 2 s on 4 vCPUs (Intel Xeon).", "phonopy, phonon dispersion from given force constants (14 atoms): 1 s on 4 vCPUs (Intel Xeon).", "Together these used 12 vCPU-hours."]}}